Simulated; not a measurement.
{"series": "On MnCl₂(10-14), one Mn atom takes one CF₃COO after another", "what_changes": "their number", "about": "These values are gathered from the members' own records, and the series may have further members that aren't given here. A pair of members is compared in the methods that have both. The methods disagree on it if two put it in opposite orders, each by more than any stated margin, and it's otherwise too close to tell if one is within that margin. Signs are counted likewise. A percentage is null where the mean size is within the margin. Agreement between methods doesn't show that they're right.", "quantities": [{"quantity": "the energy to take up the last ligand from its acid, in eV", "methods_and_checks": ["A model of a step in thermal atomic layer etching. Materials and reagents are varied systematically, so this pair needn't be a known or workable etch. Each value is the energy of its equation's right side less the left, so a large positive one is a very unfavourable step. What isn't in square brackets is a gas. Each gas is the one written molecule, though some would condense or form dimers, as those of Al and Ga do strongly. Plane-wave PAW DFT, with no zero-point terms. Learned potentials proposed the structures, r²SCAN+rVV10 converged them, and any other method is a single point on those. RPBE has no dispersion term, so can put a state that dispersion binds, as it does a large adsorbed molecule, far too high. This sort missed our check against the temperatures at which chlorosilanes and TiCl₄ begin to etch fluoride powders, which tests only an order. Over 17 cases, the energy of an atom's whole removal from one flat face in r²SCAN+rVV10 put 28 of 38 like pairs (74%) in the measured order, where the mark was 75% and chance gives 50%. Those cases rest on seven slabs, and no other ligand or sort of surface was tested. With two or more ligands on the atom, one search alone can miss a far lower form. "], "members": [{"member": "1", "note": "[surface] + CF₃COOH → [Mn with 1 CF₃COO] + HCl.", "r²SCAN+rVV10": 0.07, "HSE06-D3(BJ)": 0.27, "rev-vdW-DF2": 0.18, "RPBE": 0.73, "ωB97M-V": 0.1}, {"member": "2", "note": "[Mn with 1 CF₃COO] + CF₃COOH → [Mn with 2 CF₃COO] + HCl.", "r²SCAN+rVV10": 0.12, "HSE06-D3(BJ)": 0.28, "rev-vdW-DF2": 0.19, "RPBE": 0.57, "ωB97M-V": 0.16}], "agreement": {"margin": 0.03, "all methods but RPBE": {"on_each_member's_sign": {"agree": 2, "disagree": 0}, "on_each_pair's_order": {"agree": 0, "disagree": 0, "too_close_to_tell": 1}}, "all methods": {"on_each_member's_sign": {"agree": 2, "disagree": 0}, "on_each_pair's_order": {"agree": 0, "disagree": 1}}, "HSE06-D3(BJ) against r²SCAN+rVV10": {"on_each_member's_sign": {"agree": 2, "disagree": 0}, "on_each_pair's_order": {"agree": 0, "disagree": 0, "too_close_to_tell": 1}, "mean_difference": 0.18, "mean_absolute_difference_as_percent_of_the_mean_size": 189.5, "mean_absolute_difference_in_changes_between_members_as_percent_of_their_mean_size": 80.0}, "rev-vdW-DF2 against r²SCAN+rVV10": {"on_each_member's_sign": {"agree": 2, "disagree": 0}, "on_each_pair's_order": {"agree": 0, "disagree": 0, "too_close_to_tell": 1}, "mean_difference": 0.09, "mean_absolute_difference_as_percent_of_the_mean_size": 94.7, "mean_absolute_difference_in_changes_between_members_as_percent_of_their_mean_size": 80.0}, "ωB97M-V against r²SCAN+rVV10": {"on_each_member's_sign": {"agree": 2, "disagree": 0}, "on_each_pair's_order": {"agree": 1, "disagree": 0}, "mean_difference": 0.035, "mean_absolute_difference_as_percent_of_the_mean_size": 36.8, "mean_absolute_difference_in_changes_between_members_as_percent_of_their_mean_size": 20.0}, "RPBE against r²SCAN+rVV10": {"on_each_member's_sign": {"agree": 2, "disagree": 0}, "on_each_pair's_order": {"agree": 0, "disagree": 1}, "mean_difference": 0.555, "mean_absolute_difference_as_percent_of_the_mean_size": 584.2, "mean_absolute_difference_in_changes_between_members_as_percent_of_their_mean_size": 420.0}}}, {"quantity": "the energy for the atom to leave with its ligands, in eV", "methods_and_checks": ["A model of a step in thermal atomic layer etching. Materials and reagents are varied systematically, so this pair needn't be a known or workable etch. Each value is the energy of its equation's right side less the left, so a large positive one is a very unfavourable step. What isn't in square brackets is a gas. Each gas is the one written molecule, though some would condense or form dimers, as those of Al and Ga do strongly. Plane-wave PAW DFT, with no zero-point terms. Learned potentials proposed the structures, r²SCAN+rVV10 converged them, and any other method is a single point on those. RPBE has no dispersion term, so can put a state that dispersion binds, as it does a large adsorbed molecule, far too high. This sort missed our check against the temperatures at which chlorosilanes and TiCl₄ begin to etch fluoride powders, which tests only an order. Over 17 cases, the energy of an atom's whole removal from one flat face in r²SCAN+rVV10 put 28 of 38 like pairs (74%) in the measured order, where the mark was 75% and chance gives 50%. Those cases rest on seven slabs, and no other ligand or sort of surface was tested. With two or more ligands on the atom, one search alone can miss a far lower form. "], "members": [{"member": "1", "note": "[Mn with 1 CF₃COO] → [vacancy] + MnCl(CF₃COO).", "r²SCAN+rVV10": 2.95, "HSE06-D3(BJ)": 2.97, "rev-vdW-DF2": 2.37, "RPBE": 0.66, "ωB97M-V": 3.15}, {"member": "2", "note": "[Mn with 2 CF₃COO] → [vacancy] + Mn(CF₃COO)₂.", "r²SCAN+rVV10": 2.95, "HSE06-D3(BJ)": 2.85, "rev-vdW-DF2": 2.33, "RPBE": 0.33, "ωB97M-V": 3.08}], "agreement": {"margin": 0.03, "all methods but RPBE": {"on_each_member's_sign": {"agree": 2, "disagree": 0}, "on_each_pair's_order": {"agree": 0, "disagree": 0, "too_close_to_tell": 1}}, "all methods": {"on_each_member's_sign": {"agree": 2, "disagree": 0}, "on_each_pair's_order": {"agree": 0, "disagree": 0, "too_close_to_tell": 1}}, "HSE06-D3(BJ) against r²SCAN+rVV10": {"on_each_member's_sign": {"agree": 2, "disagree": 0}, "on_each_pair's_order": {"agree": 0, "disagree": 0, "too_close_to_tell": 1}, "mean_difference": -0.04, "mean_absolute_difference_as_percent_of_the_mean_size": 2.0, "mean_absolute_difference_in_changes_between_members_as_percent_of_their_mean_size": null}, "rev-vdW-DF2 against r²SCAN+rVV10": {"on_each_member's_sign": {"agree": 2, "disagree": 0}, "on_each_pair's_order": {"agree": 0, "disagree": 0, "too_close_to_tell": 1}, "mean_difference": -0.6, "mean_absolute_difference_as_percent_of_the_mean_size": 20.3, "mean_absolute_difference_in_changes_between_members_as_percent_of_their_mean_size": null}, "ωB97M-V against r²SCAN+rVV10": {"on_each_member's_sign": {"agree": 2, "disagree": 0}, "on_each_pair's_order": {"agree": 0, "disagree": 0, "too_close_to_tell": 1}, "mean_difference": 0.165, "mean_absolute_difference_as_percent_of_the_mean_size": 5.6, "mean_absolute_difference_in_changes_between_members_as_percent_of_their_mean_size": null}, "RPBE against r²SCAN+rVV10": {"on_each_member's_sign": {"agree": 2, "disagree": 0}, "on_each_pair's_order": {"agree": 0, "disagree": 0, "too_close_to_tell": 1}, "mean_difference": -2.46, "mean_absolute_difference_as_percent_of_the_mean_size": 83.2, "mean_absolute_difference_in_changes_between_members_as_percent_of_their_mean_size": null}}}, {"quantity": "the energy of the whole removal from this site, in eV", "methods_and_checks": ["A model of a step in thermal atomic layer etching. Materials and reagents are varied systematically, so this pair needn't be a known or workable etch. Each value is the energy of its equation's right side less the left, so a large positive one is a very unfavourable step. What isn't in square brackets is a gas. Each gas is the one written molecule, though some would condense or form dimers, as those of Al and Ga do strongly. Plane-wave PAW DFT, with no zero-point terms. Learned potentials proposed the structures, r²SCAN+rVV10 converged them, and any other method is a single point on those. RPBE has no dispersion term, so can put a state that dispersion binds, as it does a large adsorbed molecule, far too high. This sort missed our check against the temperatures at which chlorosilanes and TiCl₄ begin to etch fluoride powders, which tests only an order. Over 17 cases, the energy of an atom's whole removal from one flat face in r²SCAN+rVV10 put 28 of 38 like pairs (74%) in the measured order, where the mark was 75% and chance gives 50%. Those cases rest on seven slabs, and no other ligand or sort of surface was tested. With two or more ligands on the atom, one search alone can miss a far lower form. "], "members": [{"member": "1", "note": "[surface] + CF₃COOH → [vacancy] + MnCl(CF₃COO) + HCl.", "r²SCAN+rVV10": 3.01, "HSE06-D3(BJ)": 3.24, "rev-vdW-DF2": 2.55, "RPBE": 1.4, "ωB97M-V": 3.25}, {"member": "2", "note": "[surface] + 2 CF₃COOH → [vacancy] + Mn(CF₃COO)₂ + 2 HCl.", "r²SCAN+rVV10": 3.13, "HSE06-D3(BJ)": 3.4, "rev-vdW-DF2": 2.7, "RPBE": 1.64, "ωB97M-V": 3.34}], "agreement": {"margin": 0.03, "all methods but RPBE": {"on_each_member's_sign": {"agree": 2, "disagree": 0}, "on_each_pair's_order": {"agree": 1, "disagree": 0}}, "all methods": {"on_each_member's_sign": {"agree": 2, "disagree": 0}, "on_each_pair's_order": {"agree": 1, "disagree": 0}}, "HSE06-D3(BJ) against r²SCAN+rVV10": {"on_each_member's_sign": {"agree": 2, "disagree": 0}, "on_each_pair's_order": {"agree": 1, "disagree": 0}, "mean_difference": 0.25, "mean_absolute_difference_as_percent_of_the_mean_size": 8.1, "mean_absolute_difference_in_changes_between_members_as_percent_of_their_mean_size": 33.3}, "rev-vdW-DF2 against r²SCAN+rVV10": {"on_each_member's_sign": {"agree": 2, "disagree": 0}, "on_each_pair's_order": {"agree": 1, "disagree": 0}, "mean_difference": -0.445, "mean_absolute_difference_as_percent_of_the_mean_size": 14.5, "mean_absolute_difference_in_changes_between_members_as_percent_of_their_mean_size": 25.0}, "ωB97M-V against r²SCAN+rVV10": {"on_each_member's_sign": {"agree": 2, "disagree": 0}, "on_each_pair's_order": {"agree": 1, "disagree": 0}, "mean_difference": 0.225, "mean_absolute_difference_as_percent_of_the_mean_size": 7.3, "mean_absolute_difference_in_changes_between_members_as_percent_of_their_mean_size": 25.0}, "RPBE against r²SCAN+rVV10": {"on_each_member's_sign": {"agree": 2, "disagree": 0}, "on_each_pair's_order": {"agree": 1, "disagree": 0}, "mean_difference": -1.55, "mean_absolute_difference_as_percent_of_the_mean_size": 50.5, "mean_absolute_difference_in_changes_between_members_as_percent_of_their_mean_size": 100.0}}}, {"quantity": "the energy of the whole removal from the bulk crystal, in eV", "methods_and_checks": ["A model of a step in thermal atomic layer etching. Materials and reagents are varied systematically, so this pair needn't be a known or workable etch. Each value is the energy of its equation's right side less the left, so a large positive one is a very unfavourable step. What isn't in square brackets is a gas. Each gas is the one written molecule, though some would condense or form dimers, as those of Al and Ga do strongly. Plane-wave PAW DFT, with no zero-point terms. Learned potentials proposed the structures, r²SCAN+rVV10 converged them, and any other method is a single point on those. RPBE has no dispersion term, so can put a state that dispersion binds, as it does a large adsorbed molecule, far too high. This sort missed our check against the temperatures at which chlorosilanes and TiCl₄ begin to etch fluoride powders, which tests only an order. Over 17 cases, the energy of an atom's whole removal from one flat face in r²SCAN+rVV10 put 28 of 38 like pairs (74%) in the measured order, where the mark was 75% and chance gives 50%. Those cases rest on seven slabs, and no other ligand or sort of surface was tested. With two or more ligands on the atom, one search alone can miss a far lower form. "], "members": [{"member": "1", "note": "[Mn's share of the crystal] + CF₃COOH → MnCl(CF₃COO) + HCl.", "r²SCAN+rVV10": 2.5, "HSE06-D3(BJ)": 2.64, "rev-vdW-DF2": 2.14, "RPBE": 1.19, "ωB97M-V": 2.63}, {"member": "2", "note": "[Mn's share of the crystal] + 2 CF₃COOH → Mn(CF₃COO)₂ + 2 HCl.", "r²SCAN+rVV10": 2.61, "HSE06-D3(BJ)": 2.8, "rev-vdW-DF2": 2.29, "RPBE": 1.44, "ωB97M-V": 2.72}], "agreement": {"margin": 0.03, "all methods but RPBE": {"on_each_member's_sign": {"agree": 2, "disagree": 0}, "on_each_pair's_order": {"agree": 1, "disagree": 0}}, "all methods": {"on_each_member's_sign": {"agree": 2, "disagree": 0}, "on_each_pair's_order": {"agree": 1, "disagree": 0}}, "HSE06-D3(BJ) against r²SCAN+rVV10": {"on_each_member's_sign": {"agree": 2, "disagree": 0}, "on_each_pair's_order": {"agree": 1, "disagree": 0}, "mean_difference": 0.165, "mean_absolute_difference_as_percent_of_the_mean_size": 6.5, "mean_absolute_difference_in_changes_between_members_as_percent_of_their_mean_size": 45.5}, "rev-vdW-DF2 against r²SCAN+rVV10": {"on_each_member's_sign": {"agree": 2, "disagree": 0}, "on_each_pair's_order": {"agree": 1, "disagree": 0}, "mean_difference": -0.34, "mean_absolute_difference_as_percent_of_the_mean_size": 13.3, "mean_absolute_difference_in_changes_between_members_as_percent_of_their_mean_size": 36.4}, "ωB97M-V against r²SCAN+rVV10": {"on_each_member's_sign": {"agree": 2, "disagree": 0}, "on_each_pair's_order": {"agree": 1, "disagree": 0}, "mean_difference": 0.12, "mean_absolute_difference_as_percent_of_the_mean_size": 4.7, "mean_absolute_difference_in_changes_between_members_as_percent_of_their_mean_size": 18.2}, "RPBE against r²SCAN+rVV10": {"on_each_member's_sign": {"agree": 2, "disagree": 0}, "on_each_pair's_order": {"agree": 1, "disagree": 0}, "mean_difference": -1.24, "mean_absolute_difference_as_percent_of_the_mean_size": 48.5, "mean_absolute_difference_in_changes_between_members_as_percent_of_their_mean_size": 127.3}}}]}